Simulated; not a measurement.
{"formula": "Tl6TaVS8", "space_group": "P-43m", "property": "electric field gradients and quadrupole couplings", "method": {"name": "r²SCAN+rVV10", "program": "dft", "known_error": "In our tests on 74 crystals, 83 quadrupole couplings of various elements lay typically 10% from the measured ones, and within 25% four times in five, though small ones can be far off."}, "notes": ["The gradients are for atoms at rest. Vzz is the tensor's principal value of largest size. A coupling is the size of eQVzz/h, for the isotope's tabulated quadrupole moment Q (Stone, IAEA, INDC(NDS)-0833, 2021). A site's number counts its element's sites in the structure's order.", "Spin–orbit coupling is left out, which can move the gradients at and beside Tl and Ta. In our tests it moved some heavy elements' by next to nothing, and Bi's in Bi₂Se₃ by over half.", "We haven't compared a gradient at Tl1 and Tl2 with measurement, so the known error doesn't cover it.", "The remaining notes are on the crystal's structure and ground state.", "The gap in r²SCAN+rVV10 is typically 20 to 30% too narrow, by our tests."], "values": {"sites": {"Tl1": {"Vzz_1e21_V_per_m2": -13.4, "asymmetry": 0.0}, "Tl2": {"Vzz_1e21_V_per_m2": -14.4, "asymmetry": 0.0}, "Ta": {"Vzz_1e21_V_per_m2": 0.0}, "V": {"Vzz_1e21_V_per_m2": 0.0}, "S1": {"Vzz_1e21_V_per_m2": -2.65, "asymmetry": 0.0, "Vzz_axis": "along ⟨111⟩ (towards a neighbouring Ta)", "isotope": "33S", "quadrupole_coupling_size_MHz": 4.45, "highest_NQR_line_MHz": 2.22}, "S2": {"Vzz_1e21_V_per_m2": -1.63, "asymmetry": 0.0, "Vzz_axis": "along ⟨111⟩ (towards a neighbouring V)", "isotope": "33S", "quadrupole_coupling_size_MHz": 2.73, "highest_NQR_line_MHz": 1.37}}}, "structure": {"cell": {"a": 7.579}, "sites": [["Tl", "3c", 0, 0.5, 0.5], ["Tl", "3d", 0.5, 0, 0], ["Ta", "1a", 0, 0, 0], ["V", "1b", 0.5, 0.5, 0.5], ["S", "4e", 0.1733, 0.1733, 0.1733], ["S", "4e", 0.6643, 0.6643, 0.6643]], "relaxed_in": "r²SCAN+rVV10", "starting_structure": "a calculated one from the Materials Project"}, "ground_state": {"method": "r²SCAN+rVV10", "program": "dft", "energy_above_hull_meV_per_atom": 2, "magnetic_order": "none"}, "notes_on_the_results": {"notes": ["By Löwdin's projections, S1's p orbital along the axis of Vzz holds 1.50 electrons, and the two across it 1.52 each on average; S2's p orbital along the axis of Vzz holds 1.49 electrons, and the two across it 1.53 each on average. These counts move charge from anions to cations, so they compare only between sites with like neighbours, and to about 0.03 electron. In our tests an imbalance of under 0.2 electron followed the gradient poorly."]}, "run_times": {"this_property": ["r²SCAN+rVV10 single point with electric field gradients (16 atoms, 5×5×5 k-mesh): 28 s on 4 vCPUs (Intel Xeon).", "r²SCAN+rVV10 single point (16 atoms, 5×5×5 k-mesh): 34 s on 4 vCPUs (Intel Xeon).", "Together these used 4.1 vCPU-minutes."]}}